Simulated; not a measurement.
{"formula": "La2Mo2O9", "space_group": "P1", "property": "surface energy and band edges", "of": {"face": "(0 0 1)", "terminations": ["O (out of 3 O), with O at 0.36 Å beneath it as cut", "2 O (out of 3 O), with Mo at 1.12 Å beneath it as cut"]}, "method": {"name": "r²SCAN on a slab", "program": "dft"}, "notes": ["The cut shares one plane's atoms unevenly between the two sides, and a face that ends in a whole plane can have very different values.", "The cut breaks 11.8 La–O (2.43 to 3.00 Å) bonds per nm², for the two new faces together.", "The slab's two sides differ, so its energy and stress are their means, and any pair of numbers is in the order of the terminations.", "The slab is bare and stoichiometric. A learned potential (PET-OMat) chose its cut.", "The remaining notes are on the crystal's structure and ground state.", "In a wide-gap oxide of Ti, V, Nb, Ta, Mo or W, the gap in r²SCAN is typically 0 to 15% below the measured edge of absorption, by our tests."], "caution": "Some of these results are doubtful; see the notes after them.", "structure": {"cell": {"a": 7.049, "b": 7.21, "c": 7.323, "alpha": 93.56, "beta": 90.48, "gamma": 88.6}, "sites": [["La", "1a", 0, 0, 0], ["La", "1a", 0.2243, 0.4189, 0.3032], ["La", "1a", 0.5139, 0.2349, 0.8321], ["La", "1a", 0.744, 0.7601, 0.5812], ["Mo", "1a", 0.0463, 0.4173, 0.7728], ["Mo", "1a", 0.1914, 0.9126, 0.4744], ["Mo", "1a", 0.5294, 0.7876, 0.0215], ["Mo", "1a", 0.7017, 0.2966, 0.3609], ["O", "1a", 0.0478, 0.0057, 0.6553], ["O", "1a", 0.1965, 0.3296, 0.9676], ["O", "1a", 0.212, 0.0704, 0.3015], ["O", "1a", 0.2578, 0.3506, 0.6272], ["O", "1a", 0.3657, 0.681, 0.1657], ["O", "1a", 0.3533, 0.9614, 0.9479], ["O", "1a", 0.4094, 0.8444, 0.5642], ["O", "1a", 0.5364, 0.256, 0.1753], ["O", "1a", 0.5798, 0.5974, 0.8576], ["O", "1a", 0.5673, 0.4993, 0.4459], ["O", "1a", 0.6667, 0.1195, 0.5116], ["O", "1a", 0.7178, 0.8383, 0.1839], ["O", "1a", 0.7033, 0.9432, 0.8522], ["O", "1a", 0.8563, 0.2843, 0.8597], ["O", "1a", 0.9132, 0.2711, 0.2247], ["O", "1a", 0.9069, 0.4335, 0.5476], ["O", "1a", 1.02, 0.6583, 0.8346], ["O", "1a", 1.0519, 0.7246, 0.3853]], "relaxed_in": "r²SCAN", "starting_structure": "a calculated one from the Materials Project", "slab": {"atoms": 78, "thickness_A": 21.9, "surface_cell": {"a": 7.05, "b": 7.21, "gamma": 88.6}}}, "values": {"mean_surface_energy_J_per_m2": null, "ionisation_energy_eV": null, "electron_affinity_eV": null}, "ground_state": {"method": "r²SCAN", "program": "dft", "energy_above_hull_meV_per_atom": 18, "magnetic_order": "none"}, "notes_on_the_results": {"notes": ["As cut, the slab has an electric field inside, from a polar cut or from charge that passes between its sides, and it wasn't relaxed. Another termination of this face needn't have one. Such a field tilts a slab's levels, and makes its energy depend on its thickness. So its figures are unreliable, and none is given as a value.", "The remaining notes are on the crystal's structure and ground state.", "The crystal's relaxation moved far from the starting structure.", "Another structure of this formula, one built by analogy in space group P-1, lies 18 meV per atom below the crystal."], "on_the_method": {"known_error": "None applies, since it gives no value."}}, "run_times": {"this_property": ["The learned potential PET-OMat, first guess at the structure, which DFT may not use (26 atoms): 12 s on 4 vCPUs (AMD EPYC).", "The learned potential PET-OMat, screening and relaxations of candidate slabs, 6 runs (at most 128 atoms): from 3.0 min (1 face) to 12 min (14 faces) on 16 vCPUs, summing to 36 min.", "r²SCAN single point, 19 runs: from 8 s (26 atoms, 45 k-points) to 15 min (156 atoms, 32 k-points, cell with vacuum) on 16 vCPUs, summing to 56 min.", "r²SCAN single point (26 atoms, 30 k-points): 29 s on 4 vCPUs (AMD EPYC).", "r²SCAN single point with band energies, 2 runs (26 atoms, bands at 1 k-point): 18 s (16 k-points) and 29 s (3×3×3 k-mesh) on 4 vCPUs (AMD EPYC).", "HSE06 single point with band energies (26 atoms, 16 k-points, bands at 1 k-point): 63 s on 16 vCPUs (AMD EPYC).", "Together these used 25 vCPU-hours.", "These runs were for 8 cuts of its faces together."]}}